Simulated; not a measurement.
{"formula": "InAlP2", "space_group": "I-42d", "property": "relaxed structure and formation energy", "method": {"name": "r²SCAN", "program": "dft", "known_error": "On compounds other than oxides and halides in our tests, it missed measured formation enthalpies by 0.06 eV per atom and volumes by 1.6% on average. Its competing phases and elements may have used one too. Put on one zero, their energies agreed within 0.13 meV per atom in nine of ten, but about one magnetic run in fifty ended in another state."}, "notes": ["A learned potential took the relaxation's first steps, and DFT finished it. No distortion of lower symmetry was looked for, except any that an order of spins or orbitals brings, so the crystal may be unstable against one.", "The hull is built from a list of measured and predicted phases of these elements, in the same method. Most of those were relaxed by a learned potential and then loosely by DFT, which in a few left the potential's cell as it was.", "Our list of phases has no other structure of this formula, so none was compared.", "The gap in r²SCAN is typically 20 to 30% too narrow, by our tests."], "values": {"formation_energy_eV_per_atom": -0.562, "energy_above_hull_meV_per_atom": 0, "cohesive_energy_eV_per_atom": 3.75, "band_gap_eV": 2.0, "gap_is_direct": true, "least_direct_gap_eV": 2.0, "density_g_per_cm3": 3.69, "volume_Å3_per_atom": 22.92, "magnetic_order": "none", "dimensions_of_bonding": 3, "is_polar": false, "nearest_neighbours_Å": {"Al–P": 2.37, "In–P": 2.55}, "neighbours": {"In": "4 P at 2.55 Å [InP₄ tetrahedron]", "Al": "4 P at 2.37 Å [AlP₄ tetrahedron]", "P": "2 Al at 2.37 Å and 2 In at 2.55 Å"}, "lowest_mixture_of_other_formulas": [{"formula": "AlP", "space_group": "F-43m", "share_of_atoms": 0.5, "formation_energy_eV_per_atom": -0.746, "structure_is_from": "the Materials Project"}, {"formula": "InP", "space_group": "F-43m", "share_of_atoms": 0.5, "formation_energy_eV_per_atom": -0.378, "structure_is_from": "the Materials Project"}], "energy_above_that_mixture_meV_per_atom": 0}, "measured": ["Measured on Al0.5In0.5P (alloy, F-43m): smallest direct gap 2.69 eV (film, 5 K).", "Measured on Al0.5In0.5P (alloy, F-43m): smallest direct gap 2.61 eV (film, 6e+17 carriers per cm³, p-type cladding layer in laser structure, photoreflectance)."], "structure": {"cell": {"a": 5.691, "c": 11.327}, "sites": [["In", "4a", 0, 0, 0], ["Al", "4b", 0, 0, 0.5], ["P", "8d", 0.2773, 0.25, 0.125]], "relaxed_in": "r²SCAN", "before_relaxation": {"source": "a calculated one from the Alexandria database", "space_group": "I-42d", "cell": {"a": 5.725, "c": 11.394}, "sites": [["In", "4a", 0, 0, 0], ["Al", "4b", 0, 0, 0.5], ["P", "8d", 0.2781, 0.25, 0.125]]}}, "notes_on_the_results": {"notes": ["Through its 4 P, In shares corners with 4 In (In–P–In 104°) and 8 Al. Through its 4 P, Al shares corners with 8 In and 4 Al (Al–P–Al 115°).", "The formation energy is relative to tetragonal In, fcc Al and black P (measured enthalpies usually start from red P or else from white P, which lies higher).", "The relaxed crystal is itself among the listed phases, one from Alexandria.", "No moments survive from a start with parallel spins.", "The band gap is direct, at Γ."]}, "run_times": {"relaxation_and_ground_state": ["The learned potential PET-MAD, first guess at the structure, which DFT may not use (8 atoms): 18 s on 4 vCPUs (Intel Xeon).", "r²SCAN single point, 2 runs (8 atoms): 7 s (200 k-points) and 8 s (75 k-points, spin-polarised) on 4 vCPUs (AMD EPYC).", "r²SCAN relaxation (8 atoms, 75 k-points, 4 steps): 9 s on 4 vCPUs (AMD EPYC).", "r²SCAN single point with band energies, 2 runs (8 atoms, 75 k-points): 8 s (bands at 38 k-points) and 8 s (bands at 11 k-points) on 4 vCPUs (AMD EPYC).", "Together these used 3.9 vCPU-minutes."]}}